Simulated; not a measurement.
{"material": "amorphous SiO₂/largely crystalline HfO₂ with an oxide layer of 50% In and 50% Th", "family": "dipole layers between amorphous silica and largely crystalline hafnia", "design": {"dopant": "Th", "codopant": "In", "share": 50}, "added_cations_1e14_per_cm2": {"In": 3.63, "Th": 3.63}, "method": "Learned potentials made this structure. NEP89 quenched the two films, and PET-MAD relaxed them, and then, with every mass set to 25 u, melted the middle of the stack at 5000 K, held it at 3200 K for 4.5 ps, cooled it to 1400 K in 9 ps and then to 100 K, and relaxed it. r²SCAN at 500 eV (PAW, Γ point, dipole correction) then relaxed it for up to 12 steps, towards 0.12 eV/Å. Atoms tagged 0 stayed where the potentials put them, and those tagged 2 moved as one body. The undoped stacks' and crystalline oxides' values were calculated beforehand in the DFT code, with the same PAW files. A threshold shift is the vacuum step of a blank, which is the same stack with a layer of HfO₂, less this stack's.", "check_against_measurements": "This method missed its check: for six elements, differences between mean shifts were 0.32 V off, where 0.25 was allowed and predicting no change gives 0.44. That supports a large change's direction, and not its size. The other quantities are unchecked. No measured shift was compared for In. No measured shift was compared for Th.", "limits": "There is no silicon channel, gate metal or fixed charge, and the layer was put at the interface by hand. The potentials have no explicit long-range electrostatics. PET-MAD's energies favour large dipoles more than r²SCAN's do, so it probably exaggerates differences between layers. The slab's free faces can set its gap. The melt's height is fixed by an assumed volume for each oxide, which the added thickness mostly repeats.", "note": "This is one small glass. Its step scatters from glass to glass by 0.6 to 1.2 V, depending on the layer, so only the mean of many is a prediction. A state's shares are as the DFT code divides it among the atoms, and another division would give other shares.", "zero_of_the_shifts": "The blank only adds HfO₂ to HfO₂, which should shift nothing, yet its vacuum step lies 0.26 ± 0.05 V from that of the stack with no layer, for an unknown cause. So the zero of these shifts is unsure by about that much, and those from the blank were mostly more negative than the measured ones. This layer's mean shift is negative from the blank and positive from the stack with no layer, so the calculation doesn't show which way it moves a threshold.", "threshold_shift_of_all_cells_V": {"mean": -0.2, "standard_error": 0.065, "cells": 126, "mean_from_the_stack_with_no_layer": 0.063}, "r2SCAN": {"vacuum_step_hafnia_less_silica_eV": -0.852, "slab_gap_eV": 3.382, "highest_filled_state_shares": {"O": 0.94, "Si": 0.0, "Hf": 0.02, "In": 0.0, "Th": 0.04}, "lowest_empty_state_shares": {"O": 0.57, "Si": 0.03, "Hf": 0.04, "In": 0.31, "Th": 0.06}, "threshold_shift_V": -1.076, "largest_force_left_eV_per_angstrom": 1.004, "dopants": {"In": {"effective_coordination_number": 4.41, "oxygen_bond_angstrom": 2.124, "share_of_its_oxygens_on_Si": 0.25, "share_of_its_oxygens_on_Hf": 0.44}, "Th": {"effective_coordination_number": 5.26, "oxygen_bond_angstrom": 2.317, "share_of_its_oxygens_on_Si": 0.37, "share_of_its_oxygens_on_Hf": 0.42}}, "Si_O_Si_bridges": 43, "oxygens_on_one_Si": 10, "O_O_bonds": 0}, "structure_from_the_learned_potentials": {"cell_angstrom": [10.5, 10.5, 29.0], "elements": "O O O O Si O O Si Si Si O O Si O O O O Si Si O O O O O Si Si O Si O O O O O Si Si Si O Si Si Si Si O O O O O O Si O O O O O O O O O O Si Si Si O O Si O O Si O O O Si O O O O O Hf O O Hf O O O O Hf O O O O O O O Hf O Hf O Hf O O Hf O O Hf Hf Hf Hf O Hf Hf O O Hf O O Hf O O O O O O Hf Hf O Hf O O O O O Hf Hf Hf O O Hf O Hf O O Hf O O O O In In O O O In O O Th Th O O O O Th O O O Th In O", "tags": "1011010000011000100100010110010101111111100011011001010111101110100100012111122221221221111122111222111211122112121221212111211212122222122112221111111111111111111111", "positions_angstrom": [[5.534, 9.431, 14.228], [8.428, 9.501, 7.341], [1.235, 2.663, 9.531], [0.64, 6.38, 12.83], [6.46, 1.243, 5.864], [8.396, 9.018, 12.214], [7.334, 5.438, 5.581], [0.918, 10.482, 6.379], [5.293, 10.36, 8.109], [8.407, 6.592, 6.04], [3.147, 2.494, 5.948], [8.956, 4.931, 12.686], [7.375, 8.198, 11.277], [2.041, 4.934, 5.918], [6.105, 4.55, 7.831], [6.341, 0.931, 7.457], [5.087, 10.439, 9.698], [0.314, 2.493, 8.191], [7.405, 8.448, 8.036], [2.242, 6.334, 10.332], [0.814, 1.424, 7.101], [8.409, 8.034, 5.209], [5.873, 8.886, 7.648], [4.674, 5.397, 9.854], [0.693, 5.272, 6.785], [4.64, 9.327, 10.787], [5.942, 1.704, 12.399], [3.574, 0.929, 5.993], [9.287, 2.164, 8.584], [5.282, 2.869, 9.834], [3.861, 0.274, 7.468], [4.18, 8.012, 9.968], [2.281, 0.068, 5.481], [0.421, 9.461, 9.154], [3.821, 6.539, 10.593], [10.389, 5.245, 12.015], [4.258, 8.242, 16.595], [0.846, 6.489, 9.573], [8.971, 1.279, 9.904], [9.661, 4.028, 17.014], [1.935, 10.337, 11.66], [7.872, 6.982, 7.532], [10.147, 10.115, 5.43], [5.003, 0.852, 5.194], [5.956, 8.974, 11.662], [0.173, 7.956, 9.649], [0.218, 3.897, 7.45], [6.33, 2.544, 11.08], [1.867, 1.51, 11.866], [9.927, 5.966, 6.014], [1.153, 6.205, 8.013], [7.231, 6.636, 11.695], [7.592, 0.254, 5.204], [1.577, 10.111, 10.09], [3.555, 4.084, 7.958], [7.466, 1.51, 10.395], [6.59, 5.343, 13.991], [6.85, 4.009, 11.572], [0.83, 2.507, 11.082], [6.264, 4.364, 6.199], [7.344, 5.23, 12.546], [9.583, 10.322, 9.531], [10.314, 5.52, 10.395], [4.898, 4.13, 8.872], [9.857, 1.834, 11.176], [6.743, 2.852, 5.75], [3.355, 4.049, 6.332], [0.776, 3.799, 12.09], [0.94, 9.397, 7.583], [4.732, 4.597, 5.644], [8.635, 9.6, 5.732], [7.532, 8.389, 9.66], [4.627, 9.464, 21.99], [7.98, 6.356, 17.838], [9.373, 1.313, 14.56], [0.453, 3.594, 16.046], [1.924, 2.327, 19.737], [7.396, 0.717, 23.75], [2.098, 9.462, 21.784], [0.856, 2.464, 23.372], [7.396, 7.72, 23.762], [8.51, 4.378, 20.172], [7.396, 4.212, 23.756], [4.952, 4.218, 23.798], [6.795, 5.532, 16.198], [4.952, 7.712, 23.801], [4.631, 2.466, 21.985], [8.556, 7.658, 20.144], [8.244, 0.696, 20.072], [2.488, 8.512, 14.623], [3.053, 2.43, 14.603], [4.108, 6.582, 12.156], [6.101, 2.464, 23.379], [9.874, 9.463, 21.993], [4.469, 4.254, 18.378], [3.478, 9.85, 11.8], [7.639, 2.638, 19.596], [4.954, 0.716, 23.801], [7.347, 5.972, 21.801], [6.099, 9.464, 23.382], [0.775, 3.916, 19.763], [0.59, 7.378, 19.398], [6.057, 9.454, 16.092], [0.851, 5.964, 23.375], [4.469, 0.797, 18.472], [1.513, 9.271, 19.603], [6.092, 1.863, 18.575], [3.513, 7.714, 22.27], [6.095, 5.965, 23.382], [2.79, 5.605, 18.009], [0.846, 0.669, 19.574], [8.76, 7.716, 22.283], [3.281, 2.508, 18.133], [7.346, 9.466, 21.797], [7.143, 5.978, 19.66], [4.63, 5.966, 21.982], [10.208, 4.218, 23.803], [5.786, 9.605, 18.368], [2.149, 7.717, 23.748], [6.015, 7.718, 19.961], [9.876, 5.968, 21.989], [1.679, 5.64, 19.719], [7.423, 9.287, 19.685], [3.49, 0.906, 20.219], [3.516, 4.215, 22.267], [6.584, 1.088, 15.446], [6.112, 4.172, 19.574], [2.102, 2.467, 21.784], [3.118, 7.606, 20.083], [2.149, 4.211, 23.741], [4.496, 7.835, 18.6], [3.518, 0.714, 22.267], [8.764, 4.216, 22.282], [10.209, 0.716, 23.801], [9.878, 2.468, 21.989], [0.854, 9.462, 23.374], [5.382, 3.997, 16.498], [8.766, 0.715, 22.279], [2.149, 0.712, 23.738], [5.45, 6.078, 18.076], [9.782, 7.475, 17.801], [2.1, 5.971, 21.788], [10.207, 7.712, 23.806], [7.351, 2.47, 21.795], [8.521, 9.16, 17.994], [1.535, 5.557, 16.217], [2.504, 9.604, 16.365], [6.418, 7.4, 15.725], [0.106, 7.211, 15.863], [4.279, 0.416, 16.47], [0.627, 8.064, 13.92], [1.056, 0.556, 15.883], [8.081, 9.619, 15.473], [4.39, 7.222, 14.24], [9.43, 0.422, 16.708], [3.102, 9.562, 18.457], [10.417, 5.347, 17.745], [0.898, 9.827, 12.773], [8.474, 4.5, 16.042], [7.419, 0.224, 13.455], [3.107, 5.688, 15.018], [9.07, 2.733, 17.892], [0.568, 9.201, 17.668], [1.019, 2.1, 14.3], [4.888, 2.234, 15.396], [3.333, 4.265, 20.155]]}, "structure_after_r2SCAN": {"cell_angstrom": [10.5, 10.5, 29.0], "elements": "O O O O Si O O Si Si Si O O Si O O O O Si Si O O O O O Si Si O Si O O O O O Si Si Si O Si Si Si Si O O O O O O Si O O O O O O O O O O Si Si Si O O Si O O Si O O O Si O O O O O Hf O O Hf O O O O Hf O O O O O O O Hf O Hf O Hf O O Hf O O Hf Hf Hf Hf O Hf Hf O O Hf O O Hf O O O O O O Hf Hf O Hf O O O O O Hf Hf Hf O O Hf O Hf O O Hf O O O O In In O O O In O O Th Th O O O O Th O O O Th In O", "tags": "1011010000011000100100010110010101111111100011011001010111101110100100012111122221221221111122111222111211122112121221212111211212122222122112221111111111111111111111", "positions_angstrom": [[6.589, 9.644, 13.961], [8.428, 9.501, 7.341], [1.237, 2.658, 9.523], [0.816, 6.381, 12.877], [6.46, 1.243, 5.864], [8.53, 9.162, 11.929], [7.334, 5.438, 5.581], [0.918, 10.482, 6.379], [5.293, 10.36, 8.109], [8.407, 6.592, 6.04], [3.147, 2.494, 5.948], [9.135, 4.918, 12.646], [7.428, 8.268, 11.239], [2.041, 4.934, 5.918], [6.105, 4.55, 7.831], [6.341, 0.931, 7.457], [5.156, 10.429, 9.704], [0.314, 2.493, 8.191], [7.405, 8.448, 8.036], [2.283, 6.226, 10.321], [0.814, 1.424, 7.101], [8.409, 8.034, 5.209], [5.873, 8.886, 7.648], [4.733, 5.455, 9.765], [0.693, 5.272, 6.785], [4.654, 9.301, 10.748], [6.368, 2.018, 12.603], [3.574, 0.929, 5.993], [9.287, 2.164, 8.584], [5.342, 2.912, 9.911], [3.861, 0.274, 7.468], [4.07, 8.044, 9.924], [2.281, 0.068, 5.481], [0.491, 9.48, 9.156], [3.844, 6.536, 10.535], [10.562, 5.289, 12.018], [5.015, 8.373, 16.103], [0.895, 6.496, 9.578], [8.994, 1.263, 9.882], [10.299, 4.255, 16.818], [2.016, 10.373, 11.56], [7.872, 6.982, 7.532], [10.147, 10.115, 5.43], [5.003, 0.852, 5.194], [5.901, 8.786, 11.635], [0.294, 7.989, 9.698], [0.218, 3.897, 7.45], [6.494, 2.641, 11.107], [1.964, 1.54, 11.807], [9.927, 5.966, 6.014], [1.153, 6.205, 8.013], [7.412, 6.721, 11.721], [7.592, 0.254, 5.204], [1.692, 10.204, 9.976], [3.555, 4.084, 7.958], [7.499, 1.472, 10.422], [6.772, 5.26, 13.801], [7.097, 4.139, 11.296], [0.871, 2.513, 11.083], [6.264, 4.364, 6.199], [7.574, 5.245, 12.391], [9.644, 10.33, 9.514], [10.356, 5.548, 10.402], [4.898, 4.13, 8.872], [9.891, 1.82, 11.174], [6.743, 2.852, 5.75], [3.355, 4.049, 6.332], [0.928, 3.826, 12.037], [0.94, 9.397, 7.583], [4.732, 4.597, 5.644], [8.635, 9.6, 5.732], [7.522, 8.405, 9.632], [5.149, 9.552, 21.546], [8.499, 6.367, 17.538], [10.2, 1.648, 14.4], [1.201, 3.907, 15.972], [2.449, 2.458, 19.287], [7.918, 0.805, 23.306], [2.62, 9.55, 21.34], [1.378, 2.552, 22.928], [7.918, 7.808, 23.317], [8.986, 4.462, 19.768], [7.918, 4.301, 23.312], [5.474, 4.306, 23.354], [7.413, 5.544, 15.874], [5.474, 7.8, 23.357], [5.153, 2.554, 21.541], [9.061, 7.832, 19.66], [8.807, 0.745, 19.599], [2.918, 8.424, 14.334], [3.852, 2.394, 14.228], [4.213, 6.51, 12.073], [6.623, 2.552, 22.935], [10.396, 9.551, 21.549], [4.969, 4.346, 17.868], [3.56, 9.925, 11.772], [8.168, 2.694, 19.182], [5.476, 0.804, 23.357], [7.869, 6.061, 21.357], [6.621, 9.552, 22.938], [1.304, 4.011, 19.425], [1.15, 7.549, 19.166], [6.855, 9.411, 15.864], [1.373, 6.052, 22.931], [4.955, 0.873, 18.006], [2.062, 9.466, 19.174], [6.591, 1.803, 18.328], [4.035, 7.802, 21.826], [6.617, 6.053, 22.938], [3.384, 5.92, 17.676], [1.336, 0.872, 19.061], [9.282, 7.804, 21.839], [3.802, 2.599, 17.675], [7.868, 9.554, 21.353], [7.587, 6.008, 19.256], [5.152, 6.054, 21.538], [10.73, 4.306, 23.359], [6.143, 9.654, 18.075], [2.671, 7.805, 23.304], [6.486, 7.736, 19.515], [10.398, 6.056, 21.545], [2.151, 5.768, 19.316], [7.833, 9.396, 19.239], [3.913, 0.851, 19.74], [4.038, 4.303, 21.823], [7.691, 0.95, 15.471], [6.605, 4.211, 19.078], [2.624, 2.555, 21.34], [3.676, 7.816, 19.692], [2.671, 4.299, 23.297], [4.948, 7.863, 18.15], [4.04, 0.802, 21.823], [9.286, 4.304, 21.838], [10.731, 0.804, 23.357], [10.4, 2.556, 21.545], [1.376, 9.55, 22.93], [6.135, 3.85, 16.19], [9.288, 0.804, 21.835], [2.671, 0.8, 23.294], [5.979, 6.132, 17.563], [10.238, 7.565, 17.649], [2.622, 6.059, 21.344], [10.729, 7.8, 23.361], [7.873, 2.558, 21.351], [8.645, 9.194, 17.336], [2.207, 5.904, 15.872], [3.33, 9.844, 15.678], [7.205, 7.419, 15.313], [0.713, 7.289, 15.802], [5.102, 0.528, 15.984], [0.833, 8.207, 13.902], [1.785, 0.722, 15.718], [9.475, 9.568, 14.832], [5.007, 7.237, 13.944], [10.091, 0.581, 16.527], [3.5, 9.575, 17.795], [10.948, 5.541, 17.669], [0.93, 9.803, 12.556], [9.189, 4.679, 15.715], [8.423, 0.383, 13.313], [3.924, 5.619, 14.878], [9.662, 2.916, 17.586], [0.715, 9.371, 17.597], [1.812, 2.438, 14.254], [5.798, 2.231, 14.813], [3.871, 4.36, 19.688]]}, "run_times": ["melt and quench of 2 cells with the learned potential PET-MAD, 64 runs (166 atoms): 2,127 to 7,478 s each on 4 vCPUs (AMD EPYC, Intel Xeon).", "r²SCAN relaxation, 128 runs (166 atoms): 109 to 1,569 s each on 16 vCPUs (AMD EPYC, Intel Xeon).", "HSE06 single point, 4 runs (166 atoms): 486 to 1,029 s each on 16 vCPUs (AMD EPYC, Intel Xeon)."]}